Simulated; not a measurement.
{"step": "CH2CCH2* + O* → CH2CCH* + OH*", "face": "Ru(10-11)", "about": "Part of a network of reactions for the thermal atomic layer deposition of Ru on itself. The slab was cut from the crystal at rev-vdW-DF2's lattice (a = 2.711, c = 4.276 Å), and is 6.5 Å thick, with its lowest 50% of atoms held. In rev-vdW-DF2 its surface energy is 10% above that of the lowest face that was tried, (0001). In rev-vdW-DF2's tests of this slab with Cl, CO and an adatom, a finer k-mesh than the energies' moved an energy of adsorption by up to 0.02 eV (1.0%), a wider cell (where the site was the same) by 0.008 eV (0.4%), and more held layers by 0.09 eV (4.8%), where the percentages are of those energies' mean size.", "method": "Plane-wave PAW DFT in our DFT code. rev-vdW-DF2 made the structures and vibrations, from starts that learned potentials proposed, and r²SCAN+rVV10, optB88-vdW and RPBE are single points on those structures. optB88-vdW is close kin to rev-vdW-DF2, so their agreement shows little, and RPBE has no dispersion, so it binds large fragments too weakly. A star marks what is adsorbed. Each fragment is alone in its cell on a clean face, where a film that grows is crowded and rough. Energies are electronic, with no zero-point energy unless they say so. The slab is Ru56, with its lowest 28 atoms held, in a cell of 0.93 nm² by 22.5 Å, with a dipole correction. Its k-mesh is 2×2 shifted for structures and 3×3 for energies, which are extrapolated from a Gaussian smearing of 0.2 eV. Each energy had a search for lower electronic states. rev-vdW-DF2's also tested for a magnet, and the other methods have spin only where it found one. Wavenumbers are with the slab held still, so by the reduced mass the stretch of a bond to one of its atoms is too low, by up to about half where that atom is much the lighter. Reactants and products are each at their lowest found, and apart, from runs that aren't among those timed here. Atoms count as bonded within 1.22 times the sum of their covalent radii plus 0.1 Å, and hollows of different stacking aren't told apart.", "search": "The learned potential PET-MAD began 18 scans and 40 guesses with the bonds half made, and refined the lowest, which it also tried at 24 other places. Another learned potential climbed from 32 copies of the lowest tops. DFT tried 4 of the lowest paths, and a lower one may exist. Moves between sites and conformers are taken to be faster than the step. One calculator jumped between all these structures, which is the likely cause of any warning on its trajectory's energy.", "known_errors": ["Against 15 barriers of small molecules on Ru, Rh, Ir and NiAl, derived from measurements (three are those of functionals that match molecular beams, one of them RPBE), the mean absolute error was 0.41 eV (46% of the mean size) in rev-vdW-DF2, 0.50 (55%) in r²SCAN+rVV10, 0.35 (39%) in optB88-vdW and 0.16 (18%) in RPBE. On average rev-vdW-DF2 put the 7 from the gas 0.56 eV (77%) too low, the 5 splittings on the surface 0.29 eV (31%) too low and the 3 recombinations 0.28 eV (22%) too high. In rev-vdW-DF2, 29 differences between them of over 0.2 eV (0.87 on average) were 58% off, and 86% had the right sign. So rev-vdW-DF2 missed our pass mark (0.2 eV and 25%, with differences under 50% off and 85% right in sign). RPBE met it. Trends between faces are barely tested. No measured case had a halogen, a precursor or a large ligand, or was on Mo or a silicide.", "A random 162 steps were searched again on PET-MAD alone, about three times as hard and from another seed. In rev-vdW-DF2 its top was over 0.1 eV lower (about 14% of a typical barrier) in 24, and that much higher in 11. Only 10 of the lower ones were converged saddles that lead to the products, and those were at most 0.5 eV lower.", "As a test of the program alone, VASP made r²SCAN+rVV10 single points on the same structures for 1099 steps of smaller fragments without spin. Its barriers differed from our DFT code's by a mean 0.004 eV (0.6% of their mean size), and by at most 0.03."], "outcome": "The top is a saddle that was converged on DFT's forces, with a negative curvature along its mode. DFT relaxations from its two sides gave the structures before and after it. Those could stop at 0.05 eV/Å, so either may be a shelf and no true minimum.", "top_above_the_reactants_eV": {"rev-vdW-DF2": 1.21, "r²SCAN+rVV10": 1.27, "optB88-vdW": 1.21, "RPBE": 1.2, "range": "0.07 eV, 6% of their mean size (0.06 eV without RPBE)"}, "reaction_energy_eV": {"rev-vdW-DF2": 0.08, "r²SCAN+rVV10": 0.04, "optB88-vdW": 0.08, "RPBE": 0.12, "range": "0.08 eV, of values near zero (0.04 eV without RPBE)", "signs": "agree"}, "rates": {"about": "By transition-state theory, at kT/h over the highest in free energy of the top and the two sides, with no tunnelling, diffusion or count of equivalent paths. Where two fragments meet, a constant is per site, and is to be multiplied by both coverages. The adsorbate's atoms vibrate harmonically on a rigid slab, with imaginary modes and those under 50 cm⁻¹ raised to that, which understates the entropy of what is loosely bound.", "°C": [200, 300, 400], "forward": {"rev-vdW-DF2_zero_point_change_to_the_top_eV": -0.1, "rev-vdW-DF2_prefactor_over_the_top_at_300_°C_per_s": "8.5e+12", "log10_rate_constant_per_s": {"rev-vdW-DF2": [1.1, 3.2, 4.7], "r²SCAN+rVV10": [0.5, 2.7, 4.3], "optB88-vdW": [1.1, 3.2, 4.7], "RPBE": [1.2, 3.3, 4.7], "range": [0.7, 0.6, 0.4], "range_without_RPBE": [0.6, 0.5, 0.4]}}, "backward": {"rev-vdW-DF2_zero_point_change_to_the_top_eV": -0.12, "rev-vdW-DF2_prefactor_over_the_top_at_300_°C_per_s": "4.3e+12", "log10_rate_constant_per_s": {"rev-vdW-DF2": [1.9, 3.8, 5.1], "r²SCAN+rVV10": [0.8, 2.8, 4.3], "optB88-vdW": [1.8, 3.7, 5.0], "RPBE": [2.4, 4.2, 5.4], "range": [1.6, 1.4, 1.1], "range_without_RPBE": [1.1, 1.0, 0.8]}}}, "in_rev-vdW-DF2": {"apart": {"CH2CCH2*": "C to 2 Ru (×3); H to 1 Ru", "O*": "O to 3 Ru", "CH2CCH*": "C to 2 Ru (×3)", "OH*": "O to 3 Ru"}, "along_the_path": {"before": {"eV_against_the_top_on_the_structures_mesh": -1.04, "parting_C1–H2_Å": 1.13, "forming_H2–O8_Å": 3.44, "bonded": "C to 2 Ru (×3); H to 1 Ru; O to 3 Ru"}, "top": {"eV_against_the_top_on_the_structures_mesh": 0.0, "parting_C1–H2_Å": 1.39, "forming_H2–O8_Å": 1.31, "bonded": "C to 2 Ru (×3); H to 1 Ru; O to 2 Ru"}, "after": {"eV_against_the_top_on_the_structures_mesh": -0.7, "parting_C1–H2_Å": 2.4, "forming_H2–O8_Å": 0.98, "bonded": "C to 2 Ru (×3); O to 2 Ru"}}, "at_the_top": {"bonds_to_the_slab_Å": {"C1–Ru(s)": [2.13, 2.4], "C4–Ru(s)": [2.06, 2.12], "C5–Ru(s)": [2.31, 2.32], "H7–Ru(s)": [1.99], "O8–Ru(s)": [1.98, 1.99]}, "own_bonds_Å": {"C1–H2": 1.39, "C1–H3": 1.1, "C1–C4": 1.43, "C4–C5": 1.43, "C5–H6": 1.1, "C5–H7": 1.14}, "bader_charge_e": -1.24, "bader_charges_e": {"C1": -0.37, "H2": 0.38, "H3": 0.05, "C4": -0.26, "C5": -0.22, "H6": 0.07, "H7": 0.02, "O8": -0.9}, "work_function_eV": {"clean": 5.2, "with_it": 4.81}, "d_band_centre_of_the_bonded_atoms_when_clean_eV": -1.38, "largest_move_of_a_slab_atom_Å": 0.14, "wavenumbers_cm-1": "1550i 173 205 230 304 341 397 414 483 550 602 660 696 850 965 991 1038 1082 1238 1302 1422 2534 2963 3011", "structure_Å": "C1 0.00 0.00 1.63; H2 -1.38 0.13 1.55; H3 0.32 -0.60 2.50; C4 0.39 1.37 1.48; C5 1.59 2.00 1.91; H6 2.23 1.57 2.70; H7 1.61 3.13 2.00; O8 -2.63 0.52 1.41; Ru(s) -0.45 -0.80 -0.29; Ru(s) 1.80 0.54 0.14; Ru(s) -0.41 1.95 -0.32; Ru(s) 1.82 3.34 0.04; Ru(s) -3.10 -0.86 0.06; Ru(s) -3.07 1.95 0.10"}}, "run_times": ["a search for a fragment's poses with the learned potential PET-MAD (63 atoms): 382 s on 16 vCPUs (AMD EPYC).", "a search for a step's saddles with the learned potential PET-MAD (64 atoms): 955 s on 16 vCPUs (Intel Xeon).", "rev-vdW-DF2 search for a saddle and its ends in our DFT code, with the learned potential PET-MAD choosing the steps, 2 runs (64 atoms): 284 to 454 s each on 16 vCPUs (AMD EPYC).", "rev-vdW-DF2 relaxation of a slab in our DFT code (56 atoms): 27 s on 16 vCPUs (AMD EPYC).", "rev-vdW-DF2 single point on a slab in our DFT code, with a search for lower electronic states, 3 runs (56 to 64 atoms): 19 to 218 s each on 16 vCPUs (AMD EPYC).", "r²SCAN+rVV10 single point on a slab in our DFT code, with a search for lower electronic states, 2 runs (56 to 64 atoms): 126 to 134 s each on 16 vCPUs (AMD EPYC).", "optB88-vdW single point on a slab in our DFT code, with a search for lower electronic states, 2 runs (56 to 64 atoms): 45 to 56 s each on 16 vCPUs (AMD EPYC, Intel Xeon).", "RPBE single point on a slab in our DFT code, with a search for lower electronic states, 2 runs (56 to 64 atoms): 37 to 65 s each on 16 vCPUs (AMD EPYC, Intel Xeon).", "searches for saddles and their ends with a learned potential, and not DFT (64 atoms): 14 s on one shared H100.", "rev-vdW-DF2 force constants of an adsorbate by finite differences in our DFT code, 2 runs (64 atoms): 374 to 800 s each on 16 vCPUs (Intel Xeon)."]}